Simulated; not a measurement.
{"formula": "Cs2GeI2Br2", "space_group": "I4/mmm", "property": "spin–orbit splittings at the band edges", "method": {"name": "r²SCAN with spin–orbit coupling", "program": "dft", "known_error": "In our tests on 11 semiconductors with no atom heavier than tellurium, r²SCAN's split-off energies were typically 5% under the measured ones (in Carrier and Wei, arXiv:cond-mat/0403409), while its gaps are usually too narrow, and its spin splittings have had only one test against measurement (Sakano et al., arXiv:1205.3005)."}, "notes": ["The bands, and so the gap, were made self-consistent with spin–orbit coupling, with no atom moved.", "The crystal has an inversion, which with time reversal keeps every level twofold, so no band's spins are split.", "Coordinates of k are in the reciprocal axes of the conventional cell.", "The remaining notes are on the crystal's structure and ground state.", "The gap of a halide in r²SCAN+rVV10 is typically 25 to 35% too narrow, by our tests."], "values": {"r²SCAN_gap_without_the_coupling_eV": 1.39, "r²SCAN_gap_with_the_coupling_eV": 1.31, "valence_top_at": "zone-boundary point k = (0.5, 0.5, 0)", "conduction_bottom_at": "zone-boundary point k = (0.5, 0.5, 0)", "valence_spin_splitting_meV": 0, "valence_spin_splitting_coefficient_α_eV_Å": 0, "conduction_spin_splitting_meV": 0, "conduction_spin_splitting_coefficient_α_eV_Å": 0}, "structure": {"cell": {"a": 5.533, "c": 18.696}, "sites": [["Cs", "4e", 0, 0, 0.3657], ["Ge", "2a", 0, 0, 0], ["I", "4e", 0, 0, 0.1613], ["Br", "4c", 0, 0.5, 0]], "relaxed_in": "r²SCAN+rVV10", "starting_structure": "a calculated one from the Open Quantum Materials Database"}, "ground_state": {"method": "r²SCAN+rVV10", "program": "dft", "energy_above_hull_meV_per_atom": 0, "magnetic_order": "none"}, "notes_on_the_results": {"notes": ["Without the coupling, neither edge is a threefold level that lies clear of the other bands, so no split-off energy is given."]}, "run_times": {"this_property": ["r²SCAN single point, 2 runs (7 atoms): 5 s (32 k-points) and 6 s (147 k-points) on 4 vCPUs.", "r²SCAN single point with band energies, 6 runs (7 atoms, 32 k-points): from 5 s (bands at 16 k-points) to 12 s (bands at 51 k-points) on 4 vCPUs, summing to 39 s.", "r²SCAN+SOC single point with band energies (7 atoms, 32 k-points, with a search for the band edges over many further k-points): 8 s on 16 vCPUs (AMD EPYC).", "Together these used 5.5 vCPU-minutes."]}}